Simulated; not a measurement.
{"formula": "CaH4C4O6", "space_group": "C222_1", "property": "Bader charges", "method": {"name": "r²SCAN, with Bader's analysis of the density", "program": "our DFT code", "known_error": "In our tests on over 100 crystals, our DFT code's and VASP's mean charges of an element differed by 0.01 e in the median, and by about 0.3 e at most, in perchlorates, where our DFT code's match a calculation with all the electrons."}, "notes": ["Sites are numbered by element in the order of the structure's list, and are given only where an element's atoms differ by 0.05 e or more.", "A Bader charge is not an oxidation state: in a salt it's usually smaller, and in an alloy it also counts how the atoms share the space.", "Our own script averages the atoms' charges, and gives any maximum of the density on a bond between two like atoms of a non-metal or metalloid to those atoms.", "The remaining notes are on the crystal's structure and ground state.", "The gap in r²SCAN is typically 20 to 30% too narrow, by our tests."], "structure": {"cell": {"a": 7.64, "b": 9.894, "c": 7.206}, "sites": [["Ca", "4b", 0, 0.0883, 0.25], ["H", "8c", -0.0043, 0.3828, 0.5421], ["H", "8c", 0.1597, 0.4502, 0.2614], ["C", "8c", 0.0681, 0.3623, 0.6702], ["C", "8c", 0.1571, 0.2253, 0.6462], ["O", "8c", 0.0679, 0.1323, 0.5738], ["O", "8c", 0.1873, 0.2856, 0.2021], ["O", "8c", 0.2002, 0.4588, 0.7019]], "relaxed_in": "r²SCAN", "starting_structure": "a measured one from the Crystallography Open Database"}, "values": {"mean_charges_e": {"Ca": 1.69, "H": 0.36, "C": 1.14, "O": -1.28}, "charges_of_unlike_sites_e": {"H1": 0.07, "H2": 0.64, "C1": 0.52, "C2": 1.75, "O1": -1.32, "O2": -1.28, "O3": -1.23}, "mean_basin_volumes_Å3": {"Ca": 11.7, "H": 3.5, "C": 5.4, "O": 14.8}}, "ground_state": {"method": "r²SCAN", "program": "our DFT code", "energy_above_hull_meV_per_atom": 137, "magnetic_order": "none"}, "run_times": {"this_property": ["Our DFT code, r²SCAN single point with Bader charges (30 atoms, 144 k-points): 16 s on 16 vCPUs (AMD EPYC)."]}}